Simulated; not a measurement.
{"formula": "Am4S7", "space_group": "P-42m", "property": "band gap", "method": {"name": "HSE06, without phonons or spin–orbit coupling", "program": "dft", "known_error": "In our tests HSE06 left no gap in two magnets that are measured to have one of about 1 eV or more."}, "notes": ["The calculation keeps the crystal's symmetry, so it could miss a gap that needs orbitals or charges to order, or atoms to pair.", "The remaining notes are on the crystal's structure and ground state.", "Nearly all the compounds of Am from which the hull is built are copies of like elements' compounds, so a missing competing phase is likelier than usual.", "A partly filled 5f shell has several states in r²SCAN, and a calculation can end in one that is up to 0.1 eV per atom above the lowest, with another gap and another ranking of the magnetic orders. In our tests against measurement, r²SCAN bound trivalent americium too weakly, by about 0.8 eV for each Am atom, and tetravalent by 0.4. So it can make americium divalent where it really isn't.", "The ground state's moments on americium are the spins alone, without the orbital moments that spin–orbit coupling brings. In trivalent americium, the usual kind, the orbital moment cancels the spin, so americium may really have no moment.", "r²SCAN puts the filled 5f levels of americium too high and the empty ones too low, which can close a gap, and then makes its magnetic order unreliable.", "r²SCAN can give a metal moments that are too large, or that the real one lacks, and can choose the wrong order."], "caution": "The crystal's structure or ground state is in some doubt; see the notes after the results.", "values": {"band_gap_eV": 0.0}, "structure": {"cell": {"a": 5.541, "c": 7.922}, "sites": [["Am", "4n", 0.2452, 0.2452, 0.2777], ["S", "1a", 0, 0, 0], ["S", "2e", 0.5, 0, 0], ["S", "4n", 0.255, 0.255, 0.6411]], "relaxed_in": "r²SCAN", "starting_structure": "a guess, made by putting other elements into another crystal's structure, with its cell estimated from like compounds, by learned potentials and a fit to DFT's volumes"}, "ground_state": {"method": "r²SCAN", "program": "dft", "energy_above_hull_meV_per_atom": 59, "band_gap_eV": 0.0, "band_gap_with_spin_orbit_eV": 0.0, "magnetic_order": "ferromagnetic"}, "notes_on_the_results": {"notes": ["Neither spin has a gap at the Fermi level in HSE06.", "The remaining notes are on the crystal's structure and ground state.", "Spin–orbit coupling takes the ground state's density of states at the Fermi level from 0.80 to 1.02 per eV per atom. So large a change may come from a sharp peak, and is then unreliable."]}, "run_times": {"this_property": ["HSE06 single point with band energies, 2 runs (11 atoms, 64 k-points, bands at 7 k-points, spin-polarised): 5.6 to 12 min each on 16 vCPUs.", "PBEsol+U single point, 3 runs (11 atoms, 18 k-points, spin-polarised): 9 to 45 s each on 4 vCPUs (Intel Xeon), summing to 66 s.", "PBEsol+U search for the lowest filling of the orbitals (11 atoms, 18 k-points, spin-polarised, light settings): 48 s on 4 vCPUs (Intel Xeon).", "Together these used 4.7 vCPU-hours."]}}